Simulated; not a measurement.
{"formula": "Mg2ZnTe3", "space_group": "Cc", "property": "point defect", "of": {"defect": "Mg vacancy", "site": ["Mg", "4a", 0, 0.0841, 0]}, "method": {"name": "HSE06 supercell at one k-point, with the atoms held where r²SCAN+rVV10 left them after a search in PBEsol, and corrected for its size", "program": "VASP 6.6.1, with our DFT code for the band gap and the permittivities, and pydefect 0.10.1 for the correction", "known_error": "This sort of defect wasn't checked systematically, but donors' levels deeper than 0.1 eV were 0.3 eV from measured ones on average, and anion vacancies' 0.5 eV; it binds localised holes less deeply than our study in r²SCAN, by up to 2 eV in the widest gaps."}, "notes": ["At a charge of 0 or above, the vacancy's holes can bond the anions around it in many ways. So further starting structures brought those anions together, or moved one towards the empty site. The most promising new structures, if any, were also relaxed in r²SCAN+rVV10, and count where it finds them clearly lower. A still lower one isn't ruled out.", "The remaining notes are on the crystal's structure and ground state.", "The gap in r²SCAN+rVV10 is typically 20 to 30% too narrow, by our tests.", "With spin–orbit coupling a gap in r²SCAN+rVV10 is usually too narrow, so it needn't be nearer the real one than the gap without."], "caution": "Some of these results are doubtful; see the notes after them.", "values": {"host_band_gap_eV": 2.93, "stable_charges": null, "transition_levels": [{"charges": "+2/-1", "above_valence_band_eV": null, "below_conduction_band_eV": null}, {"charges": "-1/-2", "above_valence_band_eV": 1.02, "below_conduction_band_eV": 1.9}]}, "structure": {"cell": {"a": 7.737, "b": 13.444, "c": 7.714, "beta": 109.17}, "sites": [["Mg", "4a", 0, 0.0841, 0], ["Mg", "4a", 0.0006, 0.253, 0.5006], ["Zn", "4a", 0.0012, 0.4199, 0.0014], ["Te", "4a", 0.3633, 0.4159, 0.1189], ["Te", "4a", 0.3799, 0.2421, 0.6199], ["Te", "4a", 0.3824, 0.077, 0.1364]], "relaxed_in": "r²SCAN+rVV10", "starting_structure": "a calculated one from the Alexandria database"}, "ground_state": {"method": "r²SCAN+rVV10", "program": "our DFT code", "energy_above_hull_meV_per_atom": 14, "magnetic_order": "none"}, "notes_on_the_results": {"notes": ["Charges from +4 to −2 were calculated, in a supercell of 48 atoms whose images lie 11.8 Å apart. There, at one mean-value k-point, away from Γ, VASP relaxed 44 defect structures with PBEsol, and then, with r²SCAN+rVV10, the best at each charge that the defect held. A relaxation stops, often at its first step in the second functional, once it is predicted to gain under 4 meV more in the first or 8 meV in the second, and that gain is counted. One that runs out of steps may have up to 50 meV left. The size correction (after Kumagai and Oba) uses a static permittivity of 8.2. Of two sites it is on the one that is lowest at a charge of −2, by 0.00 eV in PBEsol. Its other charges were started only there, and on another site its levels may differ.", "VASP then ran HSE06 on four of the defect's structures and on the perfect cell, with the atoms held. Those are the states that were stable in r²SCAN or might become so, and the hybrid hasn't tested any other charge. The valence-band top is the perfect cell's highest level, moved by r²SCAN's step from its k-point to the true top, and the gap of 2.9 eV is HSE06's by our DFT code. These values leave out spin–orbit coupling, which narrows the ground state's gap by 0.25 eV.", "As the Fermi level rises through the gap, the defect's charge seems to go from +2 to −1, then −2. (+2/−1) isn't settled: at a charge of 0, a further hole may well be held like the one before it, but this method can't show by how much. The charge of +2 may not be stable at all, since the state at a charge of 0 may lie lower. (−1/−2) lies 1.02 eV above the valence-band top and 1.90 eV below the conduction-band bottom.", "Counting from the valence-band top, the study from r²SCAN+rVV10's energies, in the same gap, has (+2/−1) unsettled at 0.35 eV; (−1/−2) at 1.36 eV. That study's energy at a charge of −1 isn't plain r²SCAN's, whose self-interaction tends to spread a carrier. The trapped hole's energy is taken from its orbital, as calculated in the same structure without that carrier. Not all of that study's levels are settled.", "At a charge of −2, its 4 nearest Te (at first 2.78 Å away) move about 0.2 Å inwards. At a charge of −1, with one unpaired electron and 48% of the atoms' spin on one Te, its 4 nearest Te (at first 2.78 Å away) move about 0.2 Å inwards. At a charge of +2, one Te atom nearby moves 3.4 Å, into the empty site, and then has 3 Te at 2.93 to 3.00 Å.", "With self-interaction taken out, the study in r²SCAN traps a hole 1.36 eV from the valence-band top, at a charge of −1. Methods can differ by half an eV or more on such a carrier, even on one structure.", "These further numbers aren't settled. By HSE06's own states, at +2, −1 and −2, (+2/−1) lies 0.57 eV above the valence-band top.", "At a charge of +2 it has in effect become Te on Mg's site beside a vacancy of Te. No barrier to that change was calculated, so a plain vacancy may persist, with other levels. Only the nearest neighbours are listed, so longer bonds may be left out.", "HSE06 often makes so wide a gap too narrow, by a few tenths of an eV or, in the widest, by over 2 eV, so levels may lie further from one edge or both than is given, and one just inside the true gap may be missed."]}, "run_times": {"this_property": ["Our DFT code, r²SCAN single point, 2 runs (12 atoms): 28 s (3×3×3 k-mesh) and 40 s (5×5×5 k-mesh) on 4 vCPUs.", "Our DFT code, r²SCAN single point with band energies, 3 runs (12 atoms): from 17 s (4×4×4 k-mesh, bands at 4 k-points) to 2.6 min (3×3×3 k-mesh, bands at 80 k-points) on 4 vCPUs, summing to 3.2 min.", "Our DFT code, HSE06 single point with band energies (12 atoms, 3×3×3 k-mesh, bands at 3 k-points): 75 s on 16 vCPUs (AMD EPYC).", "Our DFT code, r²SCAN DFPT Γ-point phonons, permittivity and Born charges with their ground state (12 atoms, 36 k-points, further k-points of its own for the field's response): 8.8 min on 4 vCPUs (Intel Xeon Platinum 8259CL).", "pydefect, finite-size charge corrections, 52 runs: 2 to 4 s each on 4 vCPUs, summing to 2.0 min.", "Its runs, timed or not, include those on the perfect crystal, and the semilocal search for the defect's structures."]}}